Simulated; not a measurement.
{"formula": "CsKCu2I4", "space_group": "I222", "property": "relaxed structure and formation energy", "method": {"name": "r²SCAN+rVV10", "program": "our DFT code"}, "notes": ["A learned potential took the relaxation's first steps, and DFT finished it. No distortion of lower symmetry was looked for, except any that an order of spins or orbitals brings, so the crystal may be unstable against one.", "The values with spin–orbit coupling rest on a further run, with no atom moved. All the others leave it out. In our tests on six compounds, our DFT code and VASP differed by 0.01 eV per atom on average in the coupling's effect on the formation energy.", "The hull is built from a list of measured and predicted phases of these elements, in the same method. Most of those were relaxed by a learned potential and then loosely by DFT, which in a few left the potential's cell as it was.", "In our tests the cohesive energies of 22 transition metals missed by 0.4 eV per atom on average, and a compound carries its elements' errors in proportion.", "The formation energy is relative to bcc Cs, bcc K, fcc Cu and solid I₂.", "Our list of phases has no other structure of this formula, so none was compared.", "r²SCAN binds monovalent Cu in halides too weakly against divalent Cu and the metal, by 0.3 to 0.5 eV for each Cu atom in our tests against measurement. So it makes the real CuCl, CuBr and CuI unstable, and halides with less Cu too stable.", "r²SCAN+rVV10 puts Cu's and Ag's filled d levels too high, so such a compound's gap is typically 1 to 2 eV too narrow, and can close."], "values": {"formation_energy_eV_per_atom": -0.877, "energy_above_hull_meV_per_atom": 95, "cohesive_energy_eV_per_atom": 2.85, "band_gap_eV": 2.71, "gap_is_direct": false, "least_direct_gap_eV": 2.81, "density_g_per_cm3": 4.18, "volume_Å3_per_atom": 40.03, "magnetic_order": "none", "formation_energy_with_spin_orbit_eV_per_atom": -0.864, "band_gap_with_spin_orbit_eV": 2.65, "least_direct_gap_with_spin_orbit_eV": 2.76, "dimensions_of_bonding": 3, "is_polar": false, "nearest_neighbours_Å": {"Cu–I": 2.43, "K–I": 3.46, "Cs–I": 3.74}, "neighbours": {"Cs": "8 I (4 at 3.74 and 4 at 3.89 Å) [CsI₈ triangular dodecahedron]", "K": "8 I (4 at 3.46 and 4 at 4.13 Å)", "Cu": "2 I at 2.43 Å and 1 Cu at 2.53 Å", "I": "1 Cu at 2.43 Å, 2 K at 3.46 and 4.13 Å and 2 Cs at 3.74 and 3.89 Å"}, "lowest_mixture_of_other_formulas": [{"formula": "Cs3Cu2I5", "space_group": "Pnma", "share_of_atoms": 0.417, "formation_energy_eV_per_atom": -1.163, "structure_is_from": "the Materials Project"}, {"formula": "Cu4I5", "space_group": "I-4", "share_of_atoms": 0.3, "formation_energy_eV_per_atom": -0.215, "structure_is_from": "OQMD"}, {"formula": "KI", "space_group": "Fm-3m", "share_of_atoms": 0.25, "formation_energy_eV_per_atom": -1.693, "structure_is_from": "the Materials Project"}, {"formula": "Cu", "share_of_atoms": 0.033}], "energy_above_that_mixture_meV_per_atom": 95}, "structure": {"cell": {"a": 8.345, "b": 8.802, "c": 8.72}, "sites": [["Cs", "2a", 0, 0, 0], ["K", "2c", 0, 0, 0.5], ["Cu", "4j", 0, 0.5, 0.1453], ["I", "8k", 0.2061, 0.3149, 0.7913]], "relaxed_in": "r²SCAN+rVV10", "before_relaxation": {"source": "a calculated one from the Alexandria database", "space_group": "I222", "cell": {"a": 8.408, "b": 9.212, "c": 9.457}, "sites": [["Cs", "2a", 0, 0, 0], ["K", "2c", 0, 0, 0.5], ["Cu", "4j", 0, 0.5, 0.138], ["I", "8k", 0.2073, 0.3213, 0.8086]]}}, "notes_on_the_results": {"notes": ["No moments survive from a start with parallel spins.", "The band gap is indirect, from the zone-boundary point k = (0, 1, 0) to Γ. The least direct gap lies at Γ. Here k is in the reciprocal axes of the conventional cell."], "on_the_method": {"known_error": "On compounds with a large volume per atom in our tests, it missed measured formation enthalpies by 0.06 eV per atom and volumes by 1.7% on average. Its competing phases and elements may have used any of our builds. Put on one zero, their energies agreed within 0.13 meV per atom in nine of ten, but about one magnetic run in fifty ended in another state."}}, "run_times": {"relaxation_and_ground_state": ["The learned potential PET-MAD, first guess at the structure, which DFT may not use (8 atoms): 13 s on 4 vCPUs (Intel Xeon).", "Our DFT code, r²SCAN+rVV10 single point, 2 runs (8 atoms, 3×3×3 k-mesh): 12 s and 29 s (spin-polarised) on 4 vCPUs (Intel Xeon).", "Our DFT code, r²SCAN+rVV10 relaxation (8 atoms, 3×3×3 k-mesh, 7 steps): 41 s on 4 vCPUs (Intel Xeon).", "Our DFT code, r²SCAN+rVV10 relaxation (8 atoms, 108 k-points, 2 steps): 10 s on 16 vCPUs (Intel Xeon).", "Our DFT code, r²SCAN+rVV10 single point with band energies, 2 runs (8 atoms, 3×3×3 k-mesh): 20 s (bands at 8 k-points) and 52 s (bands at 54 k-points) on 4 vCPUs (Intel Xeon).", "Our DFT code, r²SCAN+rVV10+SOC single point with band energies (8 atoms, 3×3×3 k-mesh, bands at 11 k-points): 22 s on 16 vCPUs (Intel Xeon).", "Together these used 20 vCPU-minutes."]}}